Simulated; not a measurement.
{"formula": "W3Se4S2", "space_group": "P-6m2", "property": "point defect", "of": {"defect": "Se on S's site"}, "method": {"name": "r²SCAN+rVV10 supercell at one k-point, searched from several starting structures in PBEsol, corrected for its size, and set against HSE06's band edges", "program": "VASP 6.6.1, with our DFT code for the band edges and the permittivity, and pydefect 0.10.1 for the correction"}, "notes": ["Charges from +2 to −2 were calculated, in a supercell of 81 atoms whose images lie 9.8 Å apart. There, at one mean-value k-point, away from Γ, VASP relaxed twelve defect structures with PBEsol, and then, with r²SCAN+rVV10, the best at each charge that the defect held. A relaxation stops, often at its first step in the second functional, once it is predicted to gain under 4 meV more in the first or 8 meV in the second, and that gain is counted. One that runs out of steps may have up to 50 meV left. The size correction (after Kumagai and Oba) uses a static permittivity of 5.3 to 13.9 by axis.", "The remaining notes are on the crystal's structure and ground state.", "With spin–orbit coupling a gap in r²SCAN+rVV10 is usually too narrow, so it needn't be nearer the real one than the gap without."], "caution": "Some of these results are doubtful; see the notes after them.", "values": {"host_band_gap_eV": 1.07, "stable_charges": [0], "transition_levels": [], "formation_energy_with_fermi_level_at_valence_band_top_eV": {"0": -0.12, "-1": 1.59}, "formation_energy_with_fermi_level_in_mid_gap_eV": -0.12, "growth_for_these_energies": {"favours_the_defect": "most", "chemical_potentials_from_elements_at_0_K_eV": {"Se": 0.0, "S": -0.45}, "in_equilibrium_with": ["the phases into which the crystal would decompose, in its place", "solid WS₂ from the Materials Project", "solid WSe₂ from the Materials Project"]}}, "structure": {"cell": {"a": 3.253, "c": 20.001}, "sites": [["W", "1a", 0, 0, 0], ["W", "2h", "1/3", "2/3", 0.3197], ["Se", "2g", 0, 0, 0.2356], ["Se", "2g", 0, 0, 0.4038], ["S", "2h", "1/3", "2/3", 0.0768]], "relaxed_in": "r²SCAN+rVV10", "starting_structure": "a calculated one from the Alexandria database"}, "ground_state": {"method": "r²SCAN+rVV10", "program": "our DFT code", "energy_above_hull_meV_per_atom": 21, "magnetic_order": "none"}, "notes_on_the_results": {"notes": ["The perfect crystal gains by a distortion that a defect or a carrier set off in another calculation, so it is probably unstable at 0 K, and these numbers are for the undistorted form.", "Its formation energy is below zero at every Fermi level, so either the crystal takes up this defect in bulk, or a competing phase that would limit it isn't listed.", "Aligned by the mean electrostatic potential, HSE06's valence-band top lies 0.21 eV below r²SCAN+rVV10's, and its conduction-band bottom 0.10 eV above r²SCAN+rVV10's, whose gap is 0.77 eV with the supercell's settings. These values leave out spin–orbit coupling, which narrows the ground state's gap by 0.14 eV. Unless it is said below, a deep level stays put while those edges move, so its depth changes by that edge's shift.", "The defect is neutral at every Fermi level, with no level in the gap.", "At a charge of 0, it has 3 W at 2.54 Å, where S had 3 W at 2.43 Å.", "These energies put the crystal 21 meV per atom above its competing phases of other formulas, which is within the functional's error, so it is taken as level with them, which narrows the chemical potentials' range or fixes them.", "With the Fermi level at the valence-band top, the formation energy is 3.17 eV at a charge of −2. By these runs that charge is never stable, and in a larger cell the defect may not keep it.", "At a charge of −1, where it isn't stable, the last carriers may be the band's own, which only so small a cell holds near the defect. An electron that might trap itself beside it wasn't sought. Only the nearest neighbours are listed, so longer bonds may be left out.", "The remaining notes are on the crystal's structure and ground state.", "At its size, the gap in r²SCAN+rVV10 is typically 20 to 40% too narrow, by our tests, and can be under half the real one."], "on_the_method": {"known_error": "This sort of defect wasn't checked systematically, but donors' levels deeper than 0.1 eV were 0.4 eV from measured ones on average, and anion vacancies' 0.6 eV; formation energies were 0.5 eV off for Schottky and Frenkel pairs, nearly all in halides, and a like calculation of neutral oxygen vacancies was 0.8 eV off."}}, "run_times": {"this_property": ["Our DFT code, r²SCAN single point, 2 runs (9 atoms): 12 s (98 k-points) and 19 s (288 k-points) on 4 vCPUs (AMD EPYC).", "Our DFT code, r²SCAN single point with band energies, 3 runs (9 atoms, 200 k-points): from 18 s (bands at 6 k-points) to 24 s (bands at 79 k-points) on 4 vCPUs (AMD EPYC), summing to 65 s.", "Our DFT code, HSE06 single point with band energies (9 atoms, 128 k-points, bands at 3 k-points): 1.8 min on 16 vCPUs (Intel Xeon).", "Our DFT code, HSE06 single point (9 atoms, 128 k-points): 55 s on 16 vCPUs (Intel Xeon).", "Our DFT code, r²SCAN single point with band energies (9 atoms, 162 k-points, bands at 4 k-points): 13 s on 4 vCPUs (Intel Xeon).", "Our DFT code, r²SCAN DFPT Γ-point phonons, permittivity and Born charges with their ground state (9 atoms, 200 k-points, further k-points of its own for the field's response): 65 s on 16 vCPUs (Intel Xeon).", "pydefect, finite-size charge corrections, 12 runs: 2 to 4 s each on 4 vCPUs, summing to 30 s.", "Its runs, timed or not, include those on the perfect crystal, and any on an element, but not those behind its hull of competing phases."]}}